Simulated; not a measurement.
{"formula": "Mg3VN3", "space_group": "Cmcm", "property": "electric field gradients and quadrupole couplings", "method": {"name": "r²SCAN", "program": "dft", "known_error": "In our tests on 74 crystals, 83 quadrupole couplings of various elements lay typically 10% from the measured ones, and within 25% four times in five, though small ones can be far off."}, "notes": ["The gradients are for atoms at rest. Vzz is the tensor's principal value of largest size. A coupling is the size of eQVzz/h, for the isotope's tabulated quadrupole moment Q (Stone, IAEA, INDC(NDS)-0833, 2021). A site's number counts its element's sites in the structure's order."], "caution": "Some of these results are doubtful; see the notes after them.", "structure": {"cell": {"a": 7.757, "b": 9.707, "c": 4.42}, "sites": [["Mg", "4c", 0, 0.1061, 0.25], ["Mg", "8g", 0.221, 0.3917, 0.25], ["V", "4c", 0, 0.6941, 0.25], ["N", "4c", 0, 0.8801, 0.25], ["N", "8g", 0.2072, 0.6144, 0.25]], "relaxed_in": "r²SCAN", "starting_structure": "a guess, made by putting other elements into another crystal's structure, and relaxing or resizing it with learned potentials"}, "values": {"sites": {"Mg1": {"Vzz_1e21_V_per_m2": -0.65, "asymmetry": 0.88, "isotope": "25Mg", "quadrupole_coupling_size_MHz": 3.14, "highest_NQR_line_MHz": 0.848}, "Mg2": {"Vzz_1e21_V_per_m2": -0.97, "asymmetry": 0.44, "isotope": "25Mg", "quadrupole_coupling_size_MHz": 4.68, "highest_NQR_line_MHz": 1.36}, "V": {"Vzz_1e21_V_per_m2": 13.7, "asymmetry": 0.56, "Vzz_axis": "along c", "isotope": "51V", "quadrupole_coupling_size_MHz": 17.2, "highest_NQR_line_MHz": 3.56}, "N1": {"Vzz_1e21_V_per_m2": 3.12, "asymmetry": 0.34, "isotope": "14N", "quadrupole_coupling_size_MHz": 1.54, "highest_NQR_line_MHz": 1.29}, "N2": {"Vzz_1e21_V_per_m2": 3.28, "asymmetry": 0.84, "isotope": "14N", "quadrupole_coupling_size_MHz": 1.62, "highest_NQR_line_MHz": 1.56}}}, "ground_state": {"method": "r²SCAN", "program": "dft", "energy_above_hull_meV_per_atom": 43, "magnetic_order": "none"}, "notes_on_the_results": {"notes": ["By Löwdin's projections, V's d orbitals hold 3.75 electrons, and dxy + dx²−y² − (dxz + dyz)/2 − dz² is −0.32, with z along the axis of Vzz. These counts move charge from anions to cations, so they compare only between sites with like neighbours, and to about 0.03 electron. A positive imbalance makes Vzz more positive, but uneven p orbitals, which aren't counted, often outweigh it.", "Where the asymmetry is near 1, Vzz's sign and axis say little.", "The remaining notes are on the crystal's structure and ground state.", "At its size, the gap in r²SCAN is typically 20 to 40% too narrow, by our tests, and can be under half the real one."]}, "run_times": {"this_property": ["r²SCAN single point with electric field gradients (14 atoms, 224 k-points): 13 s on 4 vCPUs (AMD EPYC).", "r²SCAN single point (14 atoms, 224 k-points): 16 s on 4 vCPUs (AMD EPYC).", "Together these used 1.9 vCPU-minutes."]}}